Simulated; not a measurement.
{"step": "PF* → F* + P*", "face": "PtSi(011)", "about": "Part of a network of reactions for the thermal atomic layer deposition of PtSi on itself. The slab was cut from the crystal at rev-vdW-DF2's lattice (a = 5.657, b = 3.626, c = 5.967 Å), and is 8.2 Å thick, with its lowest 50% of atoms held and Si outermost. In rev-vdW-DF2 it had the lowest surface energy of 37 endings of 9 low-index faces that aren't polar, each in its smallest cell, at chemical potentials midway between those of the film's equilibria with its two neighbouring solids. In rev-vdW-DF2's tests of this slab with Cl, CO and an adatom, a finer k-mesh than the energies' moved an energy of adsorption by up to 0.02 eV (1.4%), and more held layers by 0.11 eV (9.7%), where the percentages are of those energies' mean size.", "method": "Plane-wave PAW DFT in our DFT code. rev-vdW-DF2 made the structures and vibrations, from starts that learned potentials proposed, and r²SCAN+rVV10, optB88-vdW and RPBE are single points on those structures. optB88-vdW is close kin to rev-vdW-DF2, so their agreement shows little, and RPBE has no dispersion, so it binds large fragments too weakly. A star marks what is adsorbed. Each fragment is alone in its cell on a clean face, where a film that grows is crowded and rough. Energies are electronic, with no zero-point energy unless they say so. The slab is Pt48Si48, with its lowest 48 atoms held, in a cell of 1.58 nm² by 22.5 Å, with a dipole correction. Its k-mesh is 2×2 shifted for structures and 2×2 shifted for energies, which are extrapolated from a Gaussian smearing of 0.2 eV. Each energy had a search for lower electronic states. rev-vdW-DF2's also tested for a magnet, and the other methods have spin only where it found one. Wavenumbers are with the slab held still, so by the reduced mass the stretch of a bond to one of its atoms is too low, by up to about half where that atom is much the lighter. Reactants and products are each at their lowest found, and apart, from runs that aren't among those timed here. Atoms count as bonded within 1.22 times the sum of their covalent radii plus 0.1 Å, and hollows of different stacking aren't told apart.", "search": "The learned potential PET-MAD began 18 scans and 40 guesses with the bonds half made, and refined the lowest, which it also tried at 24 other places. Another learned potential climbed from 32 copies of the lowest tops. DFT tried 3 of the lowest paths, and a lower one may exist. Moves between sites and conformers are taken to be faster than the step. One calculator jumped between all these structures, which is the likely cause of any warning on its trajectory's energy.", "known_errors": ["Against 15 barriers of small molecules on Ru, Rh, Ir and NiAl, derived from measurements (three are those of functionals that match molecular beams, one of them RPBE), the mean absolute error was 0.41 eV (46% of the mean size) in rev-vdW-DF2, 0.50 (55%) in r²SCAN+rVV10, 0.35 (39%) in optB88-vdW and 0.16 (18%) in RPBE. On average rev-vdW-DF2 put the 7 from the gas 0.56 eV (77%) too low, the 5 splittings on the surface 0.29 eV (31%) too low and the 3 recombinations 0.28 eV (22%) too high. In rev-vdW-DF2, 29 differences between them of over 0.2 eV (0.87 on average) were 58% off, and 86% had the right sign. So rev-vdW-DF2 missed our pass mark (0.2 eV and 25%, with differences under 50% off and 85% right in sign). RPBE met it. Trends between faces are barely tested. No measured case had a halogen, a precursor or a large ligand, or was on Mo or a silicide.", "A random 162 steps were searched again on PET-MAD alone, about three times as hard and from another seed. In rev-vdW-DF2 its top was over 0.1 eV lower (about 14% of a typical barrier) in 24, and that much higher in 11. Only 10 of the lower ones were converged saddles that lead to the products, and those were at most 0.5 eV lower.", "As a test of the program alone, VASP made r²SCAN+rVV10 single points on the same structures for 1099 steps of smaller fragments without spin. Its barriers differed from our DFT code's by a mean 0.004 eV (0.6% of their mean size), and by at most 0.03."], "outcome": "The top is a saddle that was converged on DFT's forces, with a negative curvature along its mode. DFT relaxations from its two sides gave the structures before and after it. Those could stop at 0.05 eV/Å, so either may be a shelf and no true minimum.", "top_above_the_reactants_eV": {"rev-vdW-DF2": 0.33, "r²SCAN+rVV10": 0.37, "optB88-vdW": 0.34, "RPBE": 0.37, "range": "0.04 eV, 11% of their mean size (0.04 eV without RPBE)"}, "reaction_energy_eV": {"rev-vdW-DF2": -1.31, "r²SCAN+rVV10": -1.45, "optB88-vdW": -1.31, "RPBE": -1.29, "range": "0.16 eV, 12% of their mean size (0.14 eV without RPBE)", "signs": "agree"}, "rates": {"about": "By transition-state theory, at kT/h over the highest in free energy of the top and the two sides, with no tunnelling, diffusion or count of equivalent paths. Where two fragments meet, a constant is per site, and is to be multiplied by both coverages. The adsorbate's atoms vibrate harmonically on a rigid slab, with imaginary modes and those under 50 cm⁻¹ raised to that, which understates the entropy of what is loosely bound.", "°C": [200, 300, 400], "forward": {"rev-vdW-DF2_zero_point_change_to_the_top_eV": -0.02, "rev-vdW-DF2_prefactor_over_the_top_at_300_°C_per_s": "1.6e+12", "log10_rate_constant_per_s": {"rev-vdW-DF2": [8.9, 9.5, 9.9], "r²SCAN+rVV10": [8.4, 9.1, 9.6], "optB88-vdW": [8.8, 9.4, 9.8], "RPBE": [8.5, 9.2, 9.6], "range": [0.5, 0.4, 0.3], "range_without_RPBE": [0.5, 0.4, 0.3]}}, "backward": {"rev-vdW-DF2_zero_point_change_to_the_top_eV": -0.02, "rev-vdW-DF2_prefactor_over_the_top_at_300_°C_per_s": "5.0e+12", "log10_rate_constant_per_s": {"rev-vdW-DF2": [-4.5, -1.5, 0.7], "r²SCAN+rVV10": [-6.5, -3.1, -0.7], "optB88-vdW": [-4.7, -1.6, 0.5], "RPBE": [-4.7, -1.6, 0.5], "range": [2.0, 1.6, 1.4], "range_without_RPBE": [2.0, 1.6, 1.4]}}}, "in_rev-vdW-DF2": {"apart": {"PF*": "P to 1 Pt and 1 Si", "F*": "F to 1 Si", "P*": "P to 2 Pt and 1 Si"}, "along_the_path": {"before": {"eV_against_the_top_on_the_structures_mesh": -0.22, "parting_F1–P2_Å": 1.64, "bonded": "P to 1 Pt and 1 Si"}, "top": {"eV_against_the_top_on_the_structures_mesh": 0.0, "parting_F1–P2_Å": 1.82, "bonded": "F to 1 Si; P to 1 Pt and 1 Si"}, "after": {"eV_against_the_top_on_the_structures_mesh": -1.3, "parting_F1–P2_Å": 3.8, "bonded": "F to 1 Si; P to 2 Pt and 1 Si"}}, "at_the_top": {"bonds_to_the_slab_Å": {"F1–Si(s)": [2.07], "P2–Si(s)": [2.29], "P2–Pt(s)": [2.45]}, "own_bonds_Å": {"F1–P2": 1.82}, "bader_charge_e": -0.56, "bader_charges_e": {"F1": -0.79, "P2": 0.22}, "work_function_eV": {"clean": 5.07, "with_it": 5.02}, "d_band_centre_of_the_bonded_atoms_when_clean_eV": -3.52, "largest_move_of_a_slab_atom_Å": 0.15, "wavenumbers_cm-1": "143i 118 189 214 334 431", "structure_Å": "F1 0.00 0.00 1.72; P2 1.77 0.23 1.40; Si(s) -0.78 -0.51 -0.12; Pt(s) 1.51 -0.38 -0.96; Si(s) 1.62 2.03 -0.02"}}, "run_times": ["a search for a fragment's poses with the learned potential PET-MAD (98 atoms): 94 s on 16 vCPUs (AMD EPYC).", "a search for a step's saddles with the learned potential PET-MAD (98 atoms): 1,033 s on 16 vCPUs (Intel Xeon).", "rev-vdW-DF2 search for a saddle and its ends in our DFT code, with the learned potential PET-MAD choosing the steps (98 atoms): 773 s on 16 vCPUs (AMD EPYC).", "rev-vdW-DF2 relaxation of a slab in our DFT code (96 atoms): 43 s on 16 vCPUs (AMD EPYC).", "rev-vdW-DF2 single point on a slab in our DFT code, with a search for lower electronic states, 3 runs (96 to 98 atoms): 43 to 395 s each on 16 vCPUs (AMD EPYC).", "r²SCAN+rVV10 single point on a slab in our DFT code, with a search for lower electronic states, 2 runs (96 to 98 atoms): 193 to 204 s each on 16 vCPUs (AMD EPYC).", "optB88-vdW single point on a slab in our DFT code, with a search for lower electronic states, 2 runs (96 to 98 atoms): 32 to 54 s each on 16 vCPUs (AMD EPYC).", "RPBE single point on a slab in our DFT code, with a search for lower electronic states, 2 runs (96 to 98 atoms): 36 to 75 s each on 16 vCPUs (AMD EPYC, Intel Xeon).", "searches for saddles and their ends with a learned potential, and not DFT (98 atoms): 5 s on one shared H100.", "rev-vdW-DF2 force constants of an adsorbate by finite differences in our DFT code (98 atoms): 210 s on 16 vCPUs (AMD EPYC)."]}